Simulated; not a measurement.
{"material": "amorphous Sn₀.₆Sc₀.₄O₁.₈ on SiGe₃", "family": "amorphous insulators on silicon, germanium and other cubic channels", "design": {"channel": "SiGe3", "host": "Sn", "guest": "Sc", "share": 0.4, "nitrogen": 0}, "what": "one cell of amorphous Sn₀.₆Sc₀.₄O₁.₈", "formula": "Sc16Sn24O72", "method": "Quenched from the melt with the learned potential PET-MAD, which also gave the vibrations, and relaxed with its cell in r²SCAN (our DFT code). The gap with vibrations is from one snapshot, so its difference from the gap at rest is noisy. A gap is at Γ. It passes over one filled level for every 20 anions, and up to as many empty ones that are spread over fewer than ten atoms. The optical permittivity is from r²SCAN in VASP.", "check_against_measurements": {"summary": "This method failed its check, against internal photoemission from one group on 12 channels and photoemission from seven groups on silicon. Between channels, a change in the insulator's conduction edge over the channel's valence edge was 0.68 eV off (root mean square), where 0.5 was allowed and predicting no change gives 0.70. A change of insulator was 0.69 eV off for electrons, against 0.64, and 0.87 for holes, against 0.92. Without silica, both were about twice as far off as predicting no change. Against internal photoemission, the conduction edges of insulators other than silica lay 0.5 eV too low on silicon, on average, and 0.5 eV too high on germanium. Barriers for holes were 0.7 eV too high on average, and Al₂O₃'s and HfO₂'s on silicon 0.9 to 2.3 eV too high. Nine of the alloy channels weren't compared, SiGe among them. The channel's gap, which the barrier for electrons subtracts, is unchecked, as are the density, the permittivity and the bonds.", "properties": {}}, "caveats": ["By our own rule, a cell is partly crystallised if its cations' strongest Bragg peak is over half a perfect crystal's. Glassy ones have 0.15 to 0.4 of it, and some lie between.", "The hybrid's gaps of these glasses can miss those of real films by about 2 eV either way. Silica's is 9.9 eV against a measured 8.9 (Afanas'ev and Stesmans, 2000)."], "quench_ps": 14.7, "partly_crystallised": false, "density_g_cm3": 5.41, "optical_permittivity_zz": 4.085, "gap_ev": {"r2scan": 2.446, "hse06": 3.462, "dielectric_dependent_pbe0": 4.153, "dielectric_dependent_pbe0_with_vibrations": 3.843}, "cations": {"Sc": {"anions_around": 6.062, "median_bond_angstrom": 2.117}, "Sn": {"anions_around": 5.792, "median_bond_angstrom": 2.061}}, "largest_force_left_ev_angstrom": 0.03, "structure_from_learned_potential": {"lattice_angstrom": [[11.485, 0.0, 0.0], [0.0, 11.485, 0.0], [0.0, 0.0, 11.485]], "sites_fractional": [["Sc", 0.8359, 0.0093, 0.6929], ["O", 0.2882, 0.0774, 0.4368], ["Sn", 0.8035, 0.6799, 0.6665], ["O", 0.2217, 0.3456, 0.9446], ["Sn", 0.3562, 0.7305, 0.6341], ["Sc", 0.3224, 0.4097, 0.8086], ["Sc", 0.6664, 0.1823, 0.1422], ["O", 0.2719, 0.4783, 0.1483], ["O", 0.4826, 0.4883, 0.8072], ["O", 0.498, 0.3917, 0.0507], ["O", 0.5739, 0.2924, 0.4991], ["Sn", 0.4813, 0.5797, 0.3776], ["Sn", 0.3743, 0.0644, 0.113], ["O", 0.7097, 0.1773, 0.318], ["O", 0.2419, 0.7571, 0.5057], ["O", 0.0327, 0.0199, 0.6961], ["O", 0.2971, 0.5382, 0.3828], ["Sn", 0.4574, 0.8019, 0.1297], ["O", 0.5007, 0.4376, 0.2761], ["Sc", 0.6847, 0.3429, 0.3855], ["O", 0.8712, 0.5307, 0.0814], ["O", 0.2205, 0.2115, 0.7438], ["Sc", 0.3895, 0.3395, 0.1887], ["Sn", 0.8474, 0.5146, 0.9091], ["O", 0.8715, 0.5107, 0.7129], ["O", 0.3852, 0.3597, 0.5908], ["O", 0.0704, 0.8142, 0.8843], ["O", 0.2768, 0.0943, 0.9671], ["O", 0.4113, 0.718, 0.8024], ["O", 0.1173, 0.3116, 0.4458], ["Sn", 0.8574, 0.8718, 0.4433], ["Sn", 0.884, 0.3739, 0.1687], ["O", 0.4139, 0.1265, 0.6421], ["O", 0.1002, 0.6294, 0.1075], ["O", 0.898, 0.6242, 0.5174], ["Sn", 0.0796, 0.6869, 0.4885], ["Sc", 0.7582, 0.6228, 0.3961], ["O", 0.0896, 0.6865, 0.3146], ["Sn", 0.5673, 0.6506, 0.8678], ["O", 0.8361, 0.3443, 0.8785], ["O", 0.0252, 0.5043, 0.8847], ["O", 0.8671, 0.1743, 0.7371], ["Sn", 0.0682, 0.8516, 0.7061], ["Sc", 0.5998, 0.5109, 0.1337], ["O", 0.891, 0.5171, 0.3069], ["O", 0.6486, 0.8068, 0.8993], ["Sc", 0.6218, 0.9715, 0.9083], ["Sn", 0.2473, 0.417, 0.4999], ["Sn", 0.5235, 0.9917, 0.6308], ["Sn", 0.0574, 0.507, 0.7112], ["O", 0.0088, 0.3371, 0.676], ["Sc", 0.8365, 0.1666, 0.9369], ["O", 0.5213, 0.6586, 0.043], ["O", 0.0716, 0.6778, 0.6729], ["Sn", 0.1458, 0.4865, 0.0172], ["Sn", 0.354, 0.122, 0.81], ["Sc", 0.3751, 0.9364, 0.4057], ["O", 0.0171, 0.8482, 0.5145], ["Sn", 0.7468, 0.8772, 0.1746], ["O", 0.8863, 0.836, 0.7113], ["O", 0.3336, 0.2959, 0.3694], ["O", 0.2427, 0.8357, 0.7383], ["O", 0.7346, 0.7745, 0.5216], ["O", 0.6681, 0.9976, 0.7135], ["O", 0.6368, 0.511, 0.4718], ["O", 0.2239, 0.475, 0.6797], ["O", 0.8381, 0.6757, 0.8503], ["O", 0.36, 0.9374, 0.2316], ["O", 0.4482, 0.8548, 0.5585], ["O", 0.4629, 0.9871, 0.8045], ["O", 0.8482, 0.2128, 0.1036], ["O", 0.2475, 0.1848, 0.1748], ["O", 0.293, 0.7691, 0.0626], ["O", 0.4771, 0.9477, 0.0281], ["Sn", 0.5794, 0.3517, 0.8961], ["O", 0.6497, 0.3522, 0.7278], ["O", 0.4868, 0.1827, 0.1689], ["Sn", 0.8196, 0.3373, 0.6949], ["Sn", 0.4272, 0.2033, 0.4856], ["O", 0.3904, 0.7046, 0.2718], ["O", 0.0216, 0.1639, 0.9215], ["O", 0.8415, 0.0347, 0.5113], ["O", 0.7034, 0.0164, 0.0787], ["O", 0.432, 0.2705, 0.844], ["O", 0.5912, 0.847, 0.2321], ["O", 0.4441, 0.6002, 0.5539], ["O", 0.0512, 0.3601, 0.107], ["O", 0.036, 0.0897, 0.3349], ["O", 0.8405, 0.7534, 0.3064], ["O", 0.7076, 0.3764, 0.1938], ["Sc", 0.9452, 0.6574, 0.1927], ["Sn", 0.2458, 0.747, 0.8986], ["O", 0.2442, 0.5735, 0.8961], ["O", 0.9126, 0.2968, 0.3234], ["O", 0.513, 0.0433, 0.4573], ["O", 0.8678, 0.7911, 0.0833], ["Sc", 0.1448, 0.2187, 0.0304], ["O", 0.8161, 0.3451, 0.5203], ["Sc", 0.1786, 0.1776, 0.3455], ["Sc", 0.547, 0.4533, 0.6195], ["Sn", 0.8722, 0.1273, 0.3548], ["Sc", 0.9614, 0.4123, 0.4448], ["O", 0.0919, 0.5152, 0.5146], ["O", 0.6253, 0.6224, 0.2771], ["O", 0.8331, 0.9663, 0.2952], ["O", 0.8235, 0.9923, 0.881], ["Sc", 0.8854, 0.8299, 0.9125], ["O", 0.6543, 0.201, 0.9521], ["O", 0.6444, 0.621, 0.7082], ["Sn", 0.0529, 0.1827, 0.7524], ["Sn", 0.2352, 0.628, 0.232], ["O", 0.6702, 0.5098, 0.9448]]}, "structure_after_r2scan": {"lattice_angstrom": [[11.687, -0.084, 0.076], [-0.084, 11.252, 0.314], [0.076, 0.314, 11.028]], "sites_fractional": [["Sc", 0.8297, 0.0192, 0.6816], ["O", 0.2951, 0.0889, 0.428], ["Sn", 0.7426, 0.741, 0.7075], ["O", 0.201, 0.324, 0.9383], ["Sn", 0.3512, 0.734, 0.6239], ["Sc", 0.311, 0.3776, 0.7959], ["Sc", 0.6563, 0.1254, 0.1555], ["O", 0.2706, 0.4748, 0.1442], ["O", 0.4684, 0.4691, 0.8115], ["O", 0.5183, 0.3852, 0.056], ["O", 0.5722, 0.3086, 0.4898], ["Sn", 0.524, 0.632, 0.3546], ["Sn", 0.3739, 0.0783, 0.1131], ["O", 0.719, 0.1384, 0.3229], ["O", 0.2622, 0.798, 0.4811], ["O", 0.0359, 0.0326, 0.6873], ["O", 0.2095, 0.5595, 0.3889], ["Sn", 0.4459, 0.8096, 0.1319], ["O", 0.5005, 0.49, 0.2573], ["Sc", 0.7112, 0.294, 0.3939], ["O", 0.857, 0.52, 0.085], ["O", 0.2262, 0.2022, 0.7401], ["Sc", 0.4021, 0.3588, 0.1891], ["Sn", 0.8423, 0.5193, 0.9061], ["O", 0.8621, 0.5201, 0.7182], ["O", 0.3886, 0.3524, 0.61], ["O", 0.0757, 0.8093, 0.8779], ["O", 0.2623, 0.0697, 0.9752], ["O", 0.3955, 0.7085, 0.7978], ["O", 0.1399, 0.3169, 0.4528], ["Sn", 0.8601, 0.8586, 0.4677], ["Sn", 0.8856, 0.3635, 0.1813], ["O", 0.4176, 0.1068, 0.6423], ["O", 0.0925, 0.6127, 0.0942], ["O", 0.8165, 0.6993, 0.5533], ["Sn", 0.1156, 0.6987, 0.4587], ["Sc", 0.7996, 0.5778, 0.427], ["O", 0.101, 0.7299, 0.2798], ["Sn", 0.5428, 0.6354, 0.8663], ["O", 0.8248, 0.3411, 0.8916], ["O", 0.0178, 0.505, 0.8799], ["O", 0.8701, 0.1823, 0.7357], ["Sn", 0.0761, 0.8619, 0.6901], ["Sc", 0.6309, 0.5095, 0.1289], ["O", 0.9247, 0.4953, 0.3075], ["O", 0.6331, 0.8049, 0.8356], ["Sc", 0.6239, 0.9757, 0.9054], ["Sn", 0.2742, 0.4318, 0.4979], ["Sn", 0.5506, 0.983, 0.6293], ["Sn", 0.0462, 0.5241, 0.6989], ["O", 0.004, 0.3456, 0.6617], ["Sc", 0.8378, 0.1617, 0.939], ["O", 0.531, 0.6771, 0.0451], ["O", 0.1277, 0.6861, 0.6615], ["Sn", 0.1411, 0.4686, 0.0105], ["Sn", 0.3499, 0.0905, 0.8103], ["Sc", 0.3802, 0.9385, 0.4094], ["O", 0.0304, 0.8437, 0.5079], ["Sn", 0.7353, 0.8142, 0.2043], ["O", 0.8987, 0.8517, 0.7159], ["O", 0.3478, 0.3204, 0.3726], ["O", 0.2498, 0.8632, 0.7322], ["O", 0.7124, 0.8932, 0.5887], ["O", 0.6654, 0.0624, 0.7288], ["O", 0.6309, 0.5526, 0.4701], ["O", 0.2066, 0.4655, 0.6636], ["O", 0.827, 0.6916, 0.8664], ["O", 0.3535, 0.9373, 0.23], ["O", 0.47, 0.8448, 0.5561], ["O", 0.4698, 0.9639, 0.8063], ["O", 0.8452, 0.186, 0.1249], ["O", 0.267, 0.2086, 0.1713], ["O", 0.2905, 0.7584, 0.0572], ["O", 0.4789, 0.9616, 0.0328], ["Sn", 0.5732, 0.3304, 0.8971], ["O", 0.6456, 0.3482, 0.7273], ["O", 0.4931, 0.177, 0.1869], ["Sn", 0.8154, 0.3481, 0.6999], ["Sn", 0.4323, 0.2046, 0.4893], ["O", 0.379, 0.6971, 0.2696], ["O", 0.0162, 0.1539, 0.9242], ["O", 0.8862, 0.0376, 0.4907], ["O", 0.6858, 0.9569, 0.1002], ["O", 0.4252, 0.2394, 0.8681], ["O", 0.565, 0.8094, 0.2808], ["O", 0.4104, 0.5888, 0.5282], ["O", 0.0444, 0.3443, 0.1138], ["O", 0.0576, 0.1104, 0.2454], ["O", 0.8705, 0.7257, 0.3391], ["O", 0.7158, 0.3734, 0.2252], ["Sc", 0.9522, 0.6518, 0.1947], ["Sn", 0.2375, 0.7401, 0.8871], ["O", 0.2375, 0.564, 0.8865], ["O", 0.9084, 0.2703, 0.3472], ["O", 0.5188, 0.0511, 0.4523], ["O", 0.8692, 0.7809, 0.093], ["Sc", 0.1254, 0.1901, 0.0559], ["O", 0.8105, 0.3885, 0.5176], ["Sc", 0.1877, 0.1905, 0.3388], ["Sc", 0.5438, 0.4607, 0.6153], ["Sn", 0.8919, 0.0985, 0.307], ["Sc", 0.9861, 0.3888, 0.4555], ["O", 0.0077, 0.5579, 0.5168], ["O", 0.6936, 0.6348, 0.2469], ["O", 0.826, 0.9325, 0.2982], ["O", 0.8166, 0.9886, 0.8886], ["Sc", 0.905, 0.8375, 0.9213], ["O", 0.6536, 0.1736, 0.9649], ["O", 0.6162, 0.6169, 0.7011], ["Sn", 0.0576, 0.1903, 0.7498], ["Sn", 0.2301, 0.6346, 0.2067], ["O", 0.6652, 0.5108, 0.9357]]}, "run_times": ["r²SCAN and HSE06 on the channel's crystal in our DFT code (8 atoms): 227 s on 16 vCPUs (AMD EPYC).", "melt, quench and vibrations of the glass with PET-MAD, 6 runs (112 atoms): 2,767 to 2,899 s each on 4 vCPUs (AMD EPYC).", "r²SCAN relaxation of the glass in our DFT code, 6 runs (112 atoms): 122 to 1,559 s each on 16 vCPUs (AMD EPYC, Intel Xeon).", "levels of the glass in our DFT code, once with HSE06 and twice with dielectric-dependent PBE0, 6 runs (112 atoms): 342 to 696 s each on 16 vCPUs (AMD EPYC, Intel Xeon).", "melt and quench of the insulator on the channel with PET-MAD, 10 runs (230 atoms): 563 to 1,586 s each on 16 vCPUs (AMD EPYC, Intel Xeon).", "r²SCAN relaxation of the stack in our DFT code, 10 runs (230 atoms): 217 to 622 s each on 16 vCPUs (AMD EPYC)."]}